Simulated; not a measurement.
{"title": "A matched pair for the selective deposition of HfO₂: HfCpCl₃, with no inhibitor, on W(110) and on SiO₂", "precursor": "HfCpCl₃ [trichloro(cyclopentadienyl)hafnium]", "series": ["Selective deposition: HfCpCl₃ [trichloro(cyclopentadienyl)hafnium], with no inhibitor, on two surfaces. The first is each member in turn, and the second is amorphous SiO₂ with 4.1 OH per nm²", "Selective deposition: each precursor, with no inhibitor, on two surfaces. The first is bare W(110), and the second is amorphous SiO₂ with 4.1 OH per nm²"], "method": "Plane-wave PAW DFT, on periodic slabs. Learned potentials quenched any glass and proposed the poses and paths, and r²SCAN+rVV10 refined the lowest, so it gives the structures, bond lengths and charges. The other functionals' energies are single points on those structures, with hybrids only where the slab has a gap. A lower pose or path may exist, and only a few sorts of first reaction were searched.", "known_errors": "Such calculations failed our test of whether they predict a measured selectivity. A kinetic rule, which we fixed beforehand, turned their energies into a call of growth on one surface, on the other, or with no selectivity. It was right for 22 of 50 published cases (44%), where always saying “no selectivity” is right for 25. Of the 25 selective cases it got 6 and had 3 backwards, and it called 9 of the other 25 selective. Where all the functionals agreed it was right for 19 of 38. On 24 further cases it got 11, as does that same guess. This tests the slabs, the energies and that rule together, and says nothing of any one energy's accuracy. The simpler comparisons of rates that are given here weren't tested themselves, and neither they nor the methods' agreement should be read as a forecast of whether or where a film grows. Each surface is one small, ideal patch, which is taken to stay as it is. A rate is that of the most reactive site that was found, however scarce, so a face with few such sites can seem as reactive as one with many. Steps, grain boundaries, dirt, later reactions, the precursor's decomposition in the gas and the growth of nuclei are left out, so a ratio of first steps' rates isn't a film's selectivity. This method's transition states missed our check against measurements: r²SCAN+rVV10 put 18 of 19, mostly of small molecules on silicon and metals, lower against the gas than experiments do, and was off by 0.38 eV on average (76% of their mean size, or 3.7 decades in a rate at 250 °C), and rev-vdW-DF2 by 0.30 eV (59%). A second check judged r²SCAN+rVV10's mean errors by pass marks that we fixed beforehand. Its measurements are mostly of small molecules, and its desorptions mostly of weakly bound ones, near 200 K. The 55 free-energy barriers to desorption from metals were 22% off, mostly too high, which passes, but is no better than guessing one value for all (rev-vdW-DF2 was 30% off, mostly too low, and misses). Without Au and Ag r²SCAN+rVV10's error is 32%, which would miss. The 31 on bare oxides and graphite were 18% off, which passes (rev-vdW-DF2 was 29% off, and misses). The 20 prefactors of desorption were 1.5 decades off, mostly too high, which only just passes, but is no better than guessing one value for all. The 16 free-energy barriers to a first reaction on metals were 26% off, mostly too low, which misses (rev-vdW-DF2 was 26% off, mostly too low, and misses). The 14 free-energy barriers to a layer's decomposition on metals were 51% off, mostly too high, which misses, and is no better than guessing one value for all (rev-vdW-DF2 was 50% off, and misses). The worst was four times too high, in a perfect layer that left its fragments no free site, and 3 more layers gave no value. The 10 chances that a precursor reacts at a collision were 4.2 decades off, too high in 8, which misses, and is no better than guessing one value for all (rev-vdW-DF2 was 4.0 decades off, too high in 8, and misses). About half of those references are our estimates from the dose that saturates a face, whereas the calculation is for its best site. The 12 chances that H₂ or CH₄ reacts at a collision with a metal were 1.6 decades off, too high in 12, which passes (rev-vdW-DF2 was 1.0 decades off, too high in 10, and passes). The 43 full layers' densities were 27% off, which misses. On metals the outcome was right for 42 of 43 molecules that react on heating, and 18 of 27 that leave whole, which misses. Another 5 of its slowest cases hadn't ended. No rate was checked for a precursor of Mo, Ru or Hf, on a native oxide, or for any precursor on a layer. The SiO₂ slab isn't in its lowest form. The values here count from the slab as it was prepared, unless they say otherwise.", "definitions": "Energies are electronic ones, in eV, with no zero-point term. A binding energy, a top and a reaction energy count from the surface and the molecule apart, and are negative where they lie lower. A reaction's top is its highest saddle, or what stands in for one, and its products may lie higher still. Its barrier is that top above the whole molecule's bound state, as it's given. No barrier was searched between that state and the gas or a path's start, so the desorption barrier is taken as the binding's size. A reaction's values are those of the site where its path was followed, and its product may lie lower at another. A table of the fastest reaction's rates takes each method's own fastest at each temperature. A star marks what is bound to the surface, and ·H a molecule or ligand that has taken up a hydrogen.", "rates": {"about": "Rates are by transition-state theory, from each named method's energies on r²SCAN+rVV10's structures, with a value for each temperature. The spread is the range of the methods' logarithms. rev-vdW-DF2 and optB88-vdW are close kin, so their agreement shows little. Gases are ideal, with their translation, rigid rotation, symmetry number and spin. Calculated vibrations are r²SCAN+rVV10's harmonic ones, of the whole molecule and of the surface's light atoms that it engages. A small imaginary one counts as real, and any under 50 cm⁻¹ is raised to that. Estimated vibrations come from a rule of ours, which turns a gas's rigid motions into soft vibrations and is fitted to calculated ones, so their prefactors are only typical ones. On 919 calculated states, most of them outside that fit, it misses the free energy's thermal part by 12% on average (about 13-fold in a rate at 280 °C), and by far more with bulky ligands, so it's shifted to match a like calculated state where there is one. Every site is taken to cover 0.2 nm², to match the calculated one, to ignore its neighbours and to trap each molecule that strikes it while it's empty. Desorption follows from that by detailed balance. “At once” marks a constant over kT/h, about 10¹³ s⁻¹, where this theory fails and no spread is given. A reaction's rate is how fast an unreacted site is converted for good, if that were its only reaction. A product can fall back until its by-product leaves, or until a further step uses it up, which is assumed to take a second. Only the time that a site spends unreacted is counted, so a rate can exceed that step's. A reaction with no barrier, whose product lies below the bound molecule, is taken straight from the gas, with no wait as that molecule, so its rate is an upper limit. An H atom that splits off an arriving molecule on a metal is assumed not to return. The rate includes the wait for a molecule, so it can't exceed the collisions, and methods that all reach that limit may still differ on the barrier. Tunnelling, other conformers and a weakly bound molecule's free gliding are left out, so the spread isn't the whole error. These are single steps on an ideal face, and not rates of growth.", "celsius": [150, 250, 350], "pressures_Pa": {"precursor": 10}}, "surfaces": {"W(110)": {"is": "bare W(110)", "work_function_eV": {"r²SCAN+rVV10": 4.99}}, "SiO₂": {"is": "amorphous SiO₂ with 4.1 OH per nm²", "note": "This is one patch of 1.5 nm² of one glass, whose sites differ from each other and from other patches'. It has strained small rings, and hollows about 5 Å deep.", "slab's_band_edges_from_the_vacuum_eV": {"r²SCAN+rVV10": {"highest_filled": -8.15, "lowest_empty": -1.93}, "HSE06-D3(BJ)": {"highest_filled": -9.09, "lowest_empty": -1.75}}}}, "precursor_on_the_clean_surfaces": {"W(110)": {"cell": "1.13 nm², 64 atoms before the gas, 3×3 k-points and 510 eV", "doubts": ["Some of these results are doubtful; see the notes after them."], "whole_molecule": {"held_by": "4 bonds between its Hf and the face's W and 5 bonds between its Cl and the face's W", "shortest_distances_Å": {"its Hf to the face's W": 2.88, "its Cl to the face's W": 2.55}, "its_most_stretched_bond": "Hf–Cl, by 20%", "bader_charge_of_the_bound_molecule_e": -0.69, "binding_energy_eV": {"r²SCAN+rVV10": -3.29, "rev-vdW-DF2": -2.86, "optB88-vdW": -2.74, "spread": "0.55 eV (17%)"}, "vibrations": "calculated", "desorption": {"log10_prefactor_per_second_at_250_C": 18.3, "log10_rate_constant_per_second": {"r²SCAN+rVV10": [-19.9, -12.6, -7.7], "rev-vdW-DF2": [-14.8, -8.5, -4.2], "optB88-vdW": [-13.3, -7.2, -3.1], "spread": [6.6, 5.4, 4.6]}}}, "fastest_reaction_by_r²SCAN+rVV10_at_250_C": {"equation": "HfCpCl₃ → Hf(C₅H₅)Cl₂* + Cl*", "doubts": ["Some of these results are doubtful; see the notes after them."], "sort": "scission of its Hf–Cl bond", "bader_charge_of_the_gas's_atoms_at_its_end_e": -0.71, "reaction_energy_eV": {"r²SCAN+rVV10": -3.4, "rev-vdW-DF2": -2.95, "optB88-vdW": -2.82, "spread": "0.58 eV (17%)"}, "vibrations": "calculated", "notes_on_the_results": {"doubts": ["No barrier was found on the path to its product, so its rate is an upper limit."]}}, "log10_rate_of_the_fastest_reaction_per_site_per_second": {"r²SCAN+rVV10": [4.1, 4.1, 4.1], "rev-vdW-DF2": [4.1, 4.1, 4.1], "optB88-vdW": [4.1, 4.1, 4.1], "spread": [0.0, 0.0, 0.0]}, "other_reactions": [{"equation": "HfCpCl₃ → C₅H₄Cl₃Hf* + H*, by C–H scission", "doubts": ["Some of these results are doubtful; see the notes after them."], "r²SCAN+rVV10": {"top_eV": -2.9, "reaction_energy_eV": -4.07}, "notes_on_the_results": {"doubts": ["Another proposed path, which might be lower, came to nothing in DFT."]}}], "notes_on_the_results": {"doubts": ["The bound molecule has a bond far longer than in the gas (Hf–Cl, by 20%), so it's only loosely called whole."]}}, "SiO₂": {"cell": "1.45 nm², 101 atoms before the gas, 1×1 k-points and 540 eV", "whole_molecule": {"held_by": "2 bonds between its Hf and the face's O and 3 hydrogen bonds between its Cl and the face's H", "shortest_distances_Å": {"its Hf to the face's O": 2.35, "its Cl to the face's H": 2.23}, "its_most_stretched_bond": "Hf–Cl, by 6%", "bader_charge_of_the_bound_molecule_e": -0.01, "binding_energy_eV": {"r²SCAN+rVV10": -1.14, "rev-vdW-DF2": -0.85, "optB88-vdW": -1.12, "HSE06-D3(BJ)": -1.18, "ωB97M-V": -1.29, "spread": "0.44 eV (39%)"}, "vibrations": "calculated", "desorption": {"log10_prefactor_per_second_at_250_C": 19.0, "log10_rate_constant_per_second": {"r²SCAN+rVV10": [6.9, 9.2, 10.8], "rev-vdW-DF2": [10.3, 12.0, "at once"], "optB88-vdW": [7.1, 9.4, 10.9], "HSE06-D3(BJ)": [6.4, 8.8, 10.5], "ωB97M-V": [5.1, 7.8, 9.6], "spread": [5.2, 4.2, null]}}}, "fastest_reaction_by_r²SCAN+rVV10_at_250_C": {"equation": "O–H* + HfCpCl₃ → O–Hf(C₅H₅)Cl₂* + HCl", "doubts": ["Some of these results are doubtful; see the notes after them."], "sort": "exchange of its Cl with the face's O–H", "lengths_at_its_top_Å": {"O–H, parting": 1.41, "H–Cl, forming": 1.41, "Hf–O, forming": 2.04}, "barrier_eV": {"r²SCAN+rVV10": 0.72, "rev-vdW-DF2": 0.53, "optB88-vdW": 0.58, "HSE06-D3(BJ)": 0.67, "ωB97M-V": 0.94, "spread": "0.41 eV (57%)"}, "top_eV": {"r²SCAN+rVV10": -0.41, "rev-vdW-DF2": -0.32, "optB88-vdW": -0.54, "HSE06-D3(BJ)": -0.5, "ωB97M-V": -0.35, "spread": "0.22 eV (54%)"}, "reaction_energy_with_the_by_product_in_the_gas_eV": {"r²SCAN+rVV10": -0.43, "rev-vdW-DF2": -0.41, "optB88-vdW": -0.58, "HSE06-D3(BJ)": -0.58, "ωB97M-V": -0.48, "spread": "0.17 eV (40%)"}, "desorption_barrier_of_the_by_product_eV": {"r²SCAN+rVV10": 0.35, "rev-vdW-DF2": 0.31, "optB88-vdW": 0.39, "HSE06-D3(BJ)": 0.37, "ωB97M-V": 0.34, "spread": "0.08 eV (23%)"}, "vibrations": "calculated", "log10_prefactor_per_second_at_250_C": 12.6, "notes_on_the_results": {"doubts": ["Another proposed path, which might be lower, came to nothing in DFT.", "A path with a saddle 0.38 eV lower was passed over, for its poorer product or its other stages."]}}, "log10_rate_of_the_fastest_reaction_per_site_per_second": {"r²SCAN+rVV10": [2.9, 1.9, 1.2], "rev-vdW-DF2": [1.9, 1.0, 0.5], "optB88-vdW": [4.0, 3.1, 2.3], "HSE06-D3(BJ)": [3.8, 2.7, 1.9], "ωB97M-V": [2.1, 1.3, 0.7], "spread": [2.1, 2.1, 1.8]}, "other_reactions": [{"equation": "O–H* + HfCpCl₃ → O–HfCl₃* + CpH", "r²SCAN+rVV10": {"top_eV": -0.02, "reaction_energy_with_the_by_product_in_the_gas_eV": -0.46}, "notes_on_the_results": {"doubts": ["A neighbouring proton served, and at the path's end its group hasn't got the reacting group's own in return."]}}]}}, "comparison": {"about": "These are calculated steps on ideal slabs, and no forecast of whether or where a film grows, even where the methods agree. A rule that we built on such steps called 22 of 50 published cases of selective deposition rightly (44%), where always saying “no selectivity” gets 25. What follows comes from the same states as the rates above. The precursor's uptake is how often an empty site gains it for at least a second. Where the bound molecule stays that long, every collision is assumed to count, less any that a calculated saddle before that state turns back. Otherwise it's the collisions times the chance of its likeliest reaction that leaves its central atom there. It has a range where a product can fall back or carry that atom off, or where the whole molecule, if it ignored its neighbours, would fill most sites but leaves within a second, as the further step that uses that state up takes a second or no time. Where r²SCAN+rVV10 has a by-product leave within that second, its calculated exit is the further step, and gives no range.", "log10_of_the_precursor's_uptake_on_W(110)_over_that_on_SiO₂": {"r²SCAN+rVV10": [1.2, 2.2, 2.8], "rev-vdW-DF2": [2.3, 3.1, 3.6], "optB88-vdW": [0.2, 1.0, 1.8], "spread": [2.1, 2.1, 1.8]}, "at_250_C": "By r²SCAN+rVV10, on W(110) the precursor binds by 3.3 eV and stays, and is assumed to be taken up at every collision, which is an upper limit, as any barrier on its way in is left out. On W(110) its bound state already has a bond far longer than in the gas, and so is partly reacted. On SiO₂ the precursor is taken up by reacting (O–H* + HfCpCl₃ → O–Hf(C₅H₅)Cl₂* + HCl), at about 10^2 s⁻¹. On SiO₂ that reaction may have an easier way than the one that is given, so the rate may be too low. Its calculated uptake is at least tenfold faster on W(110) by all 3 methods. It's over 1 s⁻¹ on both by all 3 methods."}, "run_times": {"about": "Measured hours of all the calculations that this pair draws on, most of which other records share. A card is a GPU.", "programs": ["dft", "dft", "PET-MAD-S 1.6.0", "simple-dftd3 1.7"], "r²SCAN+rVV10": {"core_hours": 293.27, "card_hours": 0.05}, "rev-vdW-DF2": {"core_hours": 30.46}, "optB88-vdW": {"core_hours": 16.39}, "HSE06-D3(BJ)": {"core_hours": 12.48, "card_hours": 0.01}, "ωB97M-V": {"core_hours": 29.15, "card_hours": 0.02}, "searches, and other runs": {"core_hours": 129.56, "card_hours": 0.07}}}